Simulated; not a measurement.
{"formula": "C4H6N6O3", "space_group": "C2/c", "property": "band gap", "method": {"name": "HSE06, without phonons or spin–orbit coupling, but for the values that name the coupling", "program": "dft", "known_error": ""}, "notes": ["HSE06's band edges were sought on its k-mesh, at points where the ground state's bands lie at or near their edges, and where its own levels pointed to a narrower gap. So a place that symmetry doesn't fix is usually taken from those bands, and is only rough.", "Coordinates of k are in the reciprocal axes of the conventional cell."], "values": {"band_gap_eV": 3.45, "gap_type": "indirect, but nearly direct", "valence_top_at": "Γ", "conduction_bottom_at": "near k = (0.02, 0, −0.26)", "least_direct_gap_eV": 3.46, "least_direct_gap_at": "Γ", "band_gap_with_spin_orbit_eV": 3.45}, "structure": {"cell": {"a": 12.711, "b": 8.896, "c": 6.804, "beta": 114.67}, "sites": [["C", "8f", 0.054, 0.126, 0.2401], ["C", "8f", 0.1203, 0.2455, 0.1958], ["H", "8f", 0.0698, 0.4596, 0.4623], ["H", "8f", 0.2266, 0.202, 0.8134], ["H", "8f", 0.2327, 0.3836, 0.7201], ["O", "4e", 0, 0.8992, 0.25], ["O", "8f", 0.1282, 0.4617, 0.0393], ["N", "8f", 0.0623, 0.3659, 0.1073], ["N", "8f", 0.0855, 0.0138, 0.7377], ["N", "8f", 0.2298, 0.2177, 0.2269]], "relaxed_in": "r²SCAN+rVV10", "starting_structure": "a measured one from the Crystallography Open Database"}, "ground_state": {"method": "r²SCAN+rVV10", "program": "dft", "energy_above_hull_meV_per_atom": 453, "band_gap_eV": 2.46, "magnetic_order": "none"}, "notes_on_the_results": {"notes": ["At their nearest, the two edges' k-points lie 0.26 Å⁻¹ apart.", "Spin–orbit coupling doesn't change the gap in r²SCAN on this structure, and so is taken not to change HSE06's.", "The remaining notes are on the crystal's structure and ground state.", "Its volume ends 6% smaller than in the measured structure from which it began. The calculation leaves out thermal and zero-point expansion."]}, "run_times": {"this_property": ["HSE06 single point with band energies (38 atoms, 30 k-points, bands at 5 k-points): 21 s on 16 vCPUs (AMD EPYC).", "r²SCAN single point (38 atoms, 30 k-points): 9 s on 4 vCPUs (AMD EPYC).", "r²SCAN single point (38 atoms, 126 k-points): 9 s on 16 vCPUs (AMD EPYC).", "r²SCAN single point with band energies, 2 runs (38 atoms, 30 k-points): 5 s (bands at 17 k-points) and 11 s (bands at 77 k-points) on 16 vCPUs (AMD EPYC).", "r²SCAN+SOC single point with band energies (38 atoms, 30 k-points, with a search for the band edges over many further k-points): 16 s on 16 vCPUs (AMD EPYC).", "Together these used 17 vCPU-minutes.", "Of these, the runs added for a study of the band edges with spin–orbit coupling (methods run: r²SCAN, r²SCAN+SOC) used 12 vCPU-minutes.", "A calculation may also rest on runs that weren't added for it."]}}